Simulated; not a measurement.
{"formula": "CaLa3Mn4O10", "space_group": "Pc", "property": "altermagnetism and spin splitting", "method": {"name": "r²SCAN+U (U = 1.7 eV on Mn)", "program": "dft", "known_error": "Its classing of a given order agreed with a second analysis for all 137 antiferromagnets in our tests, and r²SCAN overstated the largest splitting by 40% in the one metal that we set against photoemission (Yang et al., arXiv:2405.12575)."}, "notes": ["These values belong to the calculated collinear order, which may well not be the real one, and another order would have others.", "The remaining notes are on the crystal's structure and ground state.", "In our tests on oxides, the gap in r²SCAN with a U missed measured ones by 0.5 eV on average, and was about as often too wide as too narrow.", "r²SCAN+U can choose the wrong magnetic order, or give one to a crystal that really has none."], "values": {"is_altermagnet": true, "largest_spin_moment_within_a_sphere_μB": 4.01, "wave_type": "d", "mean_splitting_in_the_top_1_eV_of_filled_states_eV": 0.009, "mean_splitting_in_the_bottom_1_eV_of_empty_states_eV": 0.011, "largest_splitting_in_those_filled_states_eV": 0.036, "is_clearly_below_other_sorts_of_order": null}, "structure": {"cell": {"a": 5.644, "b": 5.545, "c": 16.963, "beta": 108.89}, "sites": [["Ca", "2a", -0.0085, 0.2154, -0.0009], ["La", "2a", 0.2523, 0.22, 0.2684], ["La", "2a", 0.4599, 0.2771, 0.5006], ["La", "2a", 0.735, 0.2768, 0.7762], ["Mn", "2a", 0.0632, 0.3012, 0.6336], ["Mn", "2a", 0.3628, 0.2515, 0.8899], ["Mn", "2a", 0.6531, 0.2061, 0.1317], ["Mn", "2a", 0.8645, 0.2483, 0.3897], ["O", "2a", -0.0019, 0.3324, 0.1325], ["O", "2a", 0.0538, 0.0242, 0.868], ["O", "2a", 0.081, 0.2011, 0.5236], ["O", "2a", 0.1146, 0.457, 0.3664], ["O", "2a", 0.2952, 0.2259, 0.7501], ["O", "2a", 0.4109, 0.2913, 0.0203], ["O", "2a", 0.6006, 0.038, 0.3999], ["O", "2a", 0.6383, 0.2851, 0.2457], ["O", "2a", 0.6735, 0.4757, 0.9057], ["O", "2a", 0.7206, 0.1651, 0.6374]], "relaxed_in": "r²SCAN+U (U = 1.7 eV on Mn)", "starting_structure": "a calculated one from the Materials Project"}, "ground_state": {"method": "r²SCAN+U", "program": "dft", "energy_above_hull_meV_per_atom": 35, "magnetic_order": "antiferromagnetic"}, "notes_on_the_results": {"notes": ["In the calculated order, spins are opposed in all of the Mn1–Mn3 pairs at 3.57 Å and in all at 3.64 Å. An element's sites are numbered as they come in the structure. The real crystal's pattern can be another.", "It is an altermagnet, of d-wave type. No translation or inversion takes one spin's atoms to the other's, but a glide reflection does. So the two spins' bands are split, with a sign that changes across two surfaces through Γ. Of the orders that were searched, the best that isn't an altermagnet lies 1 meV per Mn higher. That compares the best order of each sort on the structure and k-points of the search's rougher runs, and so leaves out what each gains by relaxing. An order that alternates from cell to cell is no altermagnet. For each of the 7 distinct ways to double the cell, the one that is most like this order was also run, with no atom moved from this order's own relaxed structure. The lowest of those, which alternates across the (001) planes, lies 1.1 meV per Mn higher. The energy that is given for the best other order counts the lowest of the doubled cells too.", "The splittings leave out spin–orbit coupling, and are between each band and the same band of the other spin at its k-point. A mean splitting is over a mesh of 251 k-points that is skewed to keep off the planes where symmetry allows no splitting. The largest splitting found in the top 1 eV of the filled states is 0.036 eV, between −0.39 and −0.35 eV from the valence top, at a point near k = (0.33, 0.09, 0.02). Bands are paired in order of energy, which understates a splitting where they cross. Here k is in the reciprocal axes of the conventional cell."]}, "run_times": {"this_property": ["r²SCAN+U single point with band energies (36 atoms, 105 k-points, bands at 125 k-points, spin-polarised): 8.2 min on 16 vCPUs (Intel Xeon).", "r²SCAN+U single point, 8 runs (spin-polarised): from 55 s to 4.2 min (both of those: 72 atoms, 32 k-points) on 16 vCPUs, summing to 17 min.", "Together these used 6.8 vCPU-hours."]}}